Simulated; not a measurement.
{"formula": "C12H13NOS", "space_group": "P2_1", "property": "electric field gradients and quadrupole couplings", "method": {"name": "r²SCAN+rVV10", "program": "dft", "known_error": "In our tests on 74 crystals, 83 quadrupole couplings of various elements lay typically 10% from the measured ones, and within 25% four times in five, though small ones can be far off."}, "notes": ["The gradients are for atoms at rest. Vzz is the tensor's principal value of largest size. A coupling is the size of eQVzz/h, for the isotope's tabulated quadrupole moment Q (Stone, IAEA, INDC(NDS)-0833, 2021). A site's number counts its element's sites in the structure's order.", "Our tests had no ²H, and no ¹⁴N in a molecule. Where water or a CH₃, NH₃ or NH₄ group turns, a measured coupling is an average, and can be far smaller.", "The remaining notes are on the crystal's structure and ground state.", "In a crystal of molecules, the gap in r²SCAN+rVV10 was typically 35 to 45% narrower than by G₀W₀ in our tests."], "caution": "Some of these results are doubtful; see the notes after them.", "values": {"sites": {"C1": {"Vzz_1e21_V_per_m2": -2.82, "asymmetry": 0.77}, "C2": {"Vzz_1e21_V_per_m2": 2.76, "asymmetry": 0.26}, "C3": {"Vzz_1e21_V_per_m2": 2.84, "asymmetry": 0.17}, "C4": {"Vzz_1e21_V_per_m2": 2.52, "asymmetry": 0.23}, "C5": {"Vzz_1e21_V_per_m2": 3.84, "asymmetry": 0.86}, "C6": {"Vzz_1e21_V_per_m2": 0.91, "asymmetry": 0.41}, "C7": {"Vzz_1e21_V_per_m2": 2.9, "asymmetry": 0.1}, "C8": {"Vzz_1e21_V_per_m2": 2.87, "asymmetry": 0.29}, "C9": {"Vzz_1e21_V_per_m2": 0.93, "asymmetry": 0.87}, "C10": {"Vzz_1e21_V_per_m2": 3.78, "asymmetry": 0.75}, "C11": {"Vzz_1e21_V_per_m2": 0.7, "asymmetry": 0.09}, "C12": {"Vzz_1e21_V_per_m2": 1.13, "asymmetry": 0.59}, "H1": {"Vzz_1e21_V_per_m2": 2.84, "asymmetry": 0.07, "isotope": "2H", "quadrupole_coupling_size_MHz": 0.196, "highest_NQR_line_MHz": 0.15}, "H2": {"Vzz_1e21_V_per_m2": 2.87, "asymmetry": 0.07, "isotope": "2H", "quadrupole_coupling_size_MHz": 0.198, "highest_NQR_line_MHz": 0.152}, "H3": {"Vzz_1e21_V_per_m2": 2.81, "asymmetry": 0.03, "isotope": "2H", "quadrupole_coupling_size_MHz": 0.194, "highest_NQR_line_MHz": 0.147}, "H4": {"Vzz_1e21_V_per_m2": 2.75, "asymmetry": 0.05, "isotope": "2H", "quadrupole_coupling_size_MHz": 0.19, "highest_NQR_line_MHz": 0.145}, "H5": {"Vzz_1e21_V_per_m2": 2.75, "asymmetry": 0.03, "isotope": "2H", "quadrupole_coupling_size_MHz": 0.19, "highest_NQR_line_MHz": 0.144}, "H6": {"Vzz_1e21_V_per_m2": 2.63, "asymmetry": 0.01, "isotope": "2H", "quadrupole_coupling_size_MHz": 0.181, "highest_NQR_line_MHz": 0.137}, "H7": {"Vzz_1e21_V_per_m2": 2.76, "asymmetry": 0.02, "isotope": "2H", "quadrupole_coupling_size_MHz": 0.191, "highest_NQR_line_MHz": 0.144}, "H8": {"Vzz_1e21_V_per_m2": 2.84, "asymmetry": 0.05, "isotope": "2H", "quadrupole_coupling_size_MHz": 0.196, "highest_NQR_line_MHz": 0.15}, "H9": {"Vzz_1e21_V_per_m2": 2.71, "asymmetry": 0.02, "isotope": "2H", "quadrupole_coupling_size_MHz": 0.187, "highest_NQR_line_MHz": 0.141}, "H10": {"Vzz_1e21_V_per_m2": 2.69, "asymmetry": 0.03, "isotope": "2H", "quadrupole_coupling_size_MHz": 0.186, "highest_NQR_line_MHz": 0.141}, "H11": {"Vzz_1e21_V_per_m2": 2.81, "asymmetry": 0.04, "isotope": "2H", "quadrupole_coupling_size_MHz": 0.194, "highest_NQR_line_MHz": 0.148}, "H12": {"Vzz_1e21_V_per_m2": 2.81, "asymmetry": 0.04, "isotope": "2H", "quadrupole_coupling_size_MHz": 0.194, "highest_NQR_line_MHz": 0.147}, "H13": {"Vzz_1e21_V_per_m2": 2.79, "asymmetry": 0.03, "isotope": "2H", "quadrupole_coupling_size_MHz": 0.193, "highest_NQR_line_MHz": 0.146}, "O": {"Vzz_1e21_V_per_m2": -15.2, "asymmetry": 0.04, "isotope": "17O", "quadrupole_coupling_size_MHz": 9.43, "highest_NQR_line_MHz": 2.83}, "N": {"Vzz_1e21_V_per_m2": -5.6, "asymmetry": 0.13, "Vzz_axis": "at 90° to its shortest bond (to C)", "isotope": "14N", "quadrupole_coupling_size_MHz": 2.77, "highest_NQR_line_MHz": 2.17}, "S": {"Vzz_1e21_V_per_m2": -20.7, "asymmetry": 0.56, "isotope": "33S", "quadrupole_coupling_size_MHz": 34.7, "highest_NQR_line_MHz": 18.2}}}, "structure": {"cell": {"a": 8.204, "b": 6.132, "c": 10.716, "beta": 102.77}, "sites": [["C", "2a", 0.0385, 0, 0.257], ["C", "2a", 0.0494, 0.7993, 0.1979], ["C", "2a", 0.0743, 0.2547, 0.9115], ["C", "2a", 0.0871, 0.6498, 0.7899], ["C", "2a", 0.0976, 0.0335, 0.4927], ["C", "2a", 0.1841, 0.638, 0.2493], ["C", "2a", 0.2017, 0.4021, 0.9581], ["C", "2a", 0.2094, 0.6037, 0.8992], ["C", "2a", 0.2468, 0.0761, 0.5989], ["C", "2a", 0.3129, 0.117, 0.3922], ["C", "2a", 0.3422, 0.7666, 0.9539], ["C", "2a", 0.3767, 0.1683, 0.5317], ["H", "2a", 0.0703, 0.1004, 0.9603], ["H", "2a", 0.088, 0.8029, 0.7395], ["H", "2a", 0.155, 0.4803, 0.2034], ["H", "2a", 0.1985, 0.6154, 0.3523], ["H", "2a", 0.2133, 0.1831, 0.6706], ["H", "2a", 0.2882, -0.0815, 0.6431], ["H", "2a", 0.3043, 0.6921, 0.2321], ["H", "2a", 0.2953, 0.3599, 0.043], ["H", "2a", 0.3071, 0.8621, 1.0304], ["H", "2a", 0.385, 0.3458, 0.5423], ["H", "2a", 0.3633, 0.8814, 0.8812], ["H", "2a", 0.4603, 0.6858, -0.0046], ["H", "2a", 0.502, 0.103, 0.5664], ["O", "2a", 0.0433, 0.4856, 0.5018], ["N", "2a", 0.1511, 0.0497, 0.3759], ["S", "2a", 0.4186, 0.1413, 0.2793]], "relaxed_in": "r²SCAN+rVV10", "starting_structure": "a measured one from the Crystallography Open Database"}, "ground_state": {"method": "r²SCAN+rVV10", "program": "dft", "energy_above_hull_meV_per_atom": 144, "magnetic_order": "none"}, "notes_on_the_results": {"notes": ["Among the atoms of N, Vzz lies along 2 different directions.", "By Löwdin's projections, N's p orbital along the axis of Vzz holds 1.49 electrons, and the two across it 1.20 each on average. These counts move charge from anions to cations, so they compare only between sites with like neighbours, and to about 0.03 electron. In our tests such counts followed large changes of a gradient, but not always those of about 10%.", "Where the asymmetry is near 1, Vzz's sign and axis say little.", "The remaining notes are on the crystal's structure and ground state.", "Its volume ends 10% smaller and its cell's b ends 7% shorter than in the measured structure from which it began. The calculation leaves out thermal and zero-point expansion."]}, "run_times": {"this_property": ["r²SCAN+rVV10 single point with electric field gradients (56 atoms, 72 k-points): 31 s on 16 vCPUs (Intel Xeon).", "r²SCAN+rVV10 single point (56 atoms, 72 k-points): 27 s on 16 vCPUs (AMD EPYC).", "Together these used 15 vCPU-minutes."]}}